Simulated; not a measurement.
{"series": "CH3CH2OH* → CH2CH2OH* + H* on Ir(111)", "what_changes": "the layer that covers the face", "about": "These values are gathered from the members' own records, and the series may have further members that aren't given here. A pair of members is compared in the methods that have both. The methods disagree on it if two put it in opposite orders, each by more than any stated margin, and it's otherwise too close to tell if one is within that margin. Signs are counted likewise. A percentage is null where the mean size is within the margin. Agreement between methods doesn't show that they're right.", "quantities": [{"quantity": "the top above the free molecule, in eV", "methods_and_checks": ["Plane-wave PAW DFT. rev-vdW-DF2 made the structures and vibrations, from starts that learned potentials proposed, and r²SCAN+rVV10, optB88-vdW and RPBE are single points on those structures. optB88-vdW is close kin to rev-vdW-DF2, so their agreement shows little. RPBE has no dispersion, so it binds large fragments too weakly, to the slab and to each other. A star marks what is adsorbed. Energies are electronic, with no zero-point energy unless they say so. PET-MAD ran with D3 dispersion. A covered cell keeps its whole layer, and no barrier to getting through that is counted. Against 15 barriers of small molecules on Ru, Rh, Ir and NiAl, derived from measurements (three are those of functionals that match molecular beams, one of them RPBE), the mean absolute error was 0.41 eV (46% of the mean size) in rev-vdW-DF2, 0.50 (55%) in r²SCAN+rVV10, 0.35 (39%) in optB88-vdW and 0.16 (18%) in RPBE. On average rev-vdW-DF2 put the 7 from the gas 0.56 eV (77%) too low, the 5 splittings on the surface 0.29 eV (31%) too low and the 3 recombinations 0.28 eV (22%) too high. In rev-vdW-DF2, 29 differences between them of over 0.2 eV (0.87 on average) were 58% off, and 86% had the right sign. So rev-vdW-DF2 missed our pass mark (0.2 eV and 25%, with differences under 50% off and 85% right in sign). RPBE met it. Trends between faces are barely tested. No measured case had a halogen, a precursor or a large ligand, or was on Mo or a silicide. That check is of clean faces. Among spectators only two values were checked, water's binding among O on Ru and CO's barrier to burning among O on Rh (with 0.44 of a layer, against the measured 0.5), and the mean absolute error was 0.18 eV (20% of the mean size) in rev-vdW-DF2, 0.33 (37%) in r²SCAN+rVV10, 0.18 (21%) in optB88-vdW and 0.27 (30%) in RPBE. These are too few for a pass."], "members": [{"member": "none", "rev-vdW-DF2": -0.16, "r²SCAN+rVV10": -0.45, "optB88-vdW": -0.08, "RPBE": 0.93}, {"member": "(Cp)*, 3 in the cell, or 1.9 a nm² (Cp is cyclopentadienyl, C5H5)", "note": "Its own record lists doubts. ", "rev-vdW-DF2": 0.15, "r²SCAN+rVV10": -0.11, "optB88-vdW": 0.2, "RPBE": 1.4}, {"member": "(EtCp)*, 3 in the cell, or 1.9 a nm² (EtCp is ethylcyclopentadienyl, C7H9)", "note": "Its own record lists doubts.", "rev-vdW-DF2": 0.19, "r²SCAN+rVV10": -0.03, "optB88-vdW": 0.21, "RPBE": 1.3}, {"member": "(MeCp)*, 3 in the cell, or 1.9 a nm² (MeCp is methylcyclopentadienyl, C6H7)", "note": "Its own record lists doubts.", "rev-vdW-DF2": 0.21, "r²SCAN+rVV10": -0.05, "optB88-vdW": 0.24, "RPBE": 1.53}, {"member": "hfac*, 3 in the cell, or 1.9 a nm² (hfac is hexafluoroacetylacetonate, C5HO2F6)", "note": "Its own record lists doubts.", "rev-vdW-DF2": -0.41, "r²SCAN+rVV10": -0.8, "optB88-vdW": -0.41, "RPBE": 1.3}, {"member": "Me-amd*, 4 in the cell, or 2.5 a nm² (Me-amd is N,N'-dimethylacetamidinate, C4H9N2)", "note": "Its own record lists doubts.", "rev-vdW-DF2": 0.24, "r²SCAN+rVV10": 0.06, "optB88-vdW": 0.23, "RPBE": 1.54}, {"member": "CH2CHCH2*, 3 in the cell, or 2.9 a nm²", "note": "Its own record lists doubts.", "rev-vdW-DF2": 0.27, "r²SCAN+rVV10": 0.08, "optB88-vdW": 0.42, "RPBE": 2.01}, {"member": "PF3*, 3 in the cell, or 2.9 a nm²", "note": "Its own record lists doubts.", "rev-vdW-DF2": -0.2, "r²SCAN+rVV10": -0.44, "optB88-vdW": -0.19, "RPBE": 1.04}, {"member": "acac*, 5 in the cell, or 3.1 a nm² (acac is acetylacetonate, C5H7O2)", "note": "Its own record lists doubts. ", "r²SCAN+rVV10": 0.37, "optB88-vdW": 0.72, "RPBE": 2.41}, {"member": "CO*, 8 in the cell, or 7.8 a nm²", "note": "Its own record lists doubts. ", "r²SCAN+rVV10": 0.3, "optB88-vdW": 0.68, "RPBE": 2.37}, {"member": "Cl*, 8 in the cell, or 7.8 a nm²", "note": "Its own record lists doubts.", "rev-vdW-DF2": 0.65, "r²SCAN+rVV10": 0.44, "optB88-vdW": 0.69, "RPBE": 2.31}, {"member": "F*, 12 in the cell, or 11.6 a nm²", "note": "Its own record lists doubts.", "rev-vdW-DF2": -1.66, "r²SCAN+rVV10": -2.09, "optB88-vdW": -1.64, "RPBE": -0.08}]}]}